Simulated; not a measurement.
{"formula": "CsCd4As3", "space_group": "R-3m", "property": "band gap", "method": {"name": "HSE06, without phonons or spin–orbit coupling, but for the values that name the coupling", "program": "our DFT code", "known_error": "In our tests on 27 semiconductors to which it gave under 1 eV, HSE06 missed the measured gap by 0.2 eV on average."}, "notes": ["The change that spin–orbit coupling makes to the gap is from HSE06 made self-consistent with it.", "In our tests on 16 gaps under 4 eV, HSE06 with the coupling was 0.2 eV narrower than measured on average, and it can be 1 eV narrower in an ionic crystal."], "caution": "Some of these results are doubtful; see the notes after them.", "structure": {"cell": {"a": 4.489, "c": 38.111}, "sites": [["Cs", "3a", 0, 0, 0], ["Cd", "6c", 0, 0, 0.1964], ["Cd", "6c", 0, 0, 0.4164], ["As", "3b", 0, 0, 0.5], ["As", "6c", 0, 0, 0.2659]], "relaxed_in": "r²SCAN+rVV10", "starting_structure": "a calculated one from the Open Quantum Materials Database"}, "values": {"band_gap_eV": 0.08, "gap_type": "direct", "valence_top_at": "Γ", "conduction_bottom_at": "Γ", "least_direct_gap_eV": 0.08, "band_gap_with_spin_orbit_eV": 0.0}, "ground_state": {"method": "r²SCAN+rVV10", "program": "our DFT code", "energy_above_hull_meV_per_atom": 16, "band_gap_eV": 0.0, "magnetic_order": "none"}, "repeats": [{"of": "relaxation and ground state", "report": ["VASP relaxed CsCd₄As₃ again in r²SCAN+rVV10, from our DFT code's structure but with its own starting spins, with VASP's own PAW files and energies of the elements. Our DFT code's values are in brackets.", "It has space group R-3m, with a = 4.488 Å (4.489 Å), c = 38.109 Å (38.111 Å), and no atom shifted by more than 0.003 Å within the cell.", "Formation energy: −0.343 eV per atom (−0.340).", "Volume: 27.70 Å³ per atom (27.71).", "Gap in HSE06: 0.07 eV (0.08).", "Gap in r²SCAN+rVV10: 0.00 eV (0.00).", "For the gap, VASP ran HSE06 on a coarse k-mesh. Its gap is corrected by the change in our DFT code's from that mesh to the ground state's, which is −0.04 eV."], "run_times": {"this_calculation": ["The learned potential PET-OMat, finite-difference Hessian to precondition DFT's relaxation (8 atoms): 10 s on 4 vCPUs (AMD EPYC).", "Our DFT code, HSE06 single point with band energies (8 atoms, 16 k-points, bands at 1 k-point): 8 s on 16 vCPUs (Intel Xeon)."]}}, {"of": "HSE06 with spin–orbit coupling", "report": ["HSE06 with spin–orbit coupling couldn't be repeated in VASP, which repeats only a gap that is there both with the coupling and without it."]}], "notes_on_the_results": {"notes": ["With the coupling, the bands touch or nearly do, so any gap is under 0.05 eV.", "The real crystal may still have a narrow gap.", "The remaining notes are on the crystal's structure and ground state.", "The crystal lies 16 meV per atom above another structure of this formula, a measured one (COD 4326065) in space group P4/mmm.", "The ground state's bands, in r²SCAN+rVV10, touch or overlap only slightly, and that functional can close a real gap."]}, "run_times": {"this_property": ["Our DFT code, HSE06 single point with band energies, 3 runs (8 atoms, 100 k-points, bands at 3 k-points): 33 to 79 s each on 16 vCPUs (Intel Xeon), summing to 2.8 min.", "Our DFT code, r²SCAN+SOC single point with band energies (8 atoms, 128 k-points, with a search for the band edges over many further k-points): 13 s on 16 vCPUs (Intel Xeon).", "Our DFT code, HSE06+SOC single point with band energies (8 atoms, 100 k-points, bands at 1 k-point): 2.8 min on 32 vCPUs (Intel Xeon).", "Our DFT code, r²SCAN single point, 2 runs (8 atoms): 8 s (49 k-points) and 20 s (432 k-points) on 4 vCPUs (Intel Xeon).", "Our DFT code, r²SCAN single point with band energies, 2 runs (8 atoms, 196 k-points): 11 s (bands at 111 k-points) and 17 s (bands at 438 k-points) on 16 vCPUs (Intel Xeon).", "Our DFT code, r²SCAN single point with band energies, 2 runs (8 atoms, 196 k-points): 11 s (bands at 10 k-points) and 15 s (bands at 6 k-points) on 4 vCPUs (Intel Xeon).", "Together these used 2.5 vCPU-hours."]}}